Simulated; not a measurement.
{"formula": "EuScGe", "space_group": "I4/mmm", "property": "Bader charges", "method": {"name": "r²SCAN, with Bader's analysis of the density", "program": "our DFT code", "known_error": "In our tests on over 100 crystals, our DFT code's and VASP's mean charges of an element differed by 0.01 e in the median, and by about 0.3 e at most, in perchlorates, where our DFT code's match a calculation with all the electrons."}, "notes": ["A Bader charge is not an oxidation state: in a salt it's usually smaller, and in an alloy it also counts how the atoms share the space.", "Our own script averages the atoms' charges, and gives any maximum of the density on a bond between two like atoms of a non-metal or metalloid to those atoms.", "Electrons between the atoms, as in an electride, count as an atom's unless the density has a maximum there.", "The remaining notes are on the crystal's structure and ground state.", "r²SCAN puts Eu's filled 4f levels too high, which narrows the gap of a compound of divalent Eu or closes it, and its volume can be 5% too small.", "r²SCAN can choose the wrong magnetic order in a metal."], "values": {"mean_charges_e": {"Eu": 1.19, "Sc": 1.02, "Ge": -2.22}, "mean_basin_volumes_Å3": {"Eu": 23.4, "Sc": 16.4, "Ge": 37.1}}, "structure": {"cell": {"a": 4.386, "c": 15.999}, "sites": [["Eu", "4e", 0, 0, 0.1756], ["Sc", "4c", 0, 0.5, 0], ["Ge", "4e", 0, 0, 0.3809]], "relaxed_in": "r²SCAN", "starting_structure": "a calculated one from the Materials Project"}, "ground_state": {"method": "r²SCAN", "program": "our DFT code", "energy_above_hull_meV_per_atom": 16, "magnetic_order": "antiferromagnetic"}, "run_times": {"this_property": ["Our DFT code, r²SCAN single point with Bader charges (12 atoms, 363 k-points, spin-polarised): 25 s on 16 vCPUs (AMD EPYC)."]}}